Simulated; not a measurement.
{"formula": "CaIn2P2", "space_group": "P6_3/mmc", "property": "point defect", "of": {"defect": "Se on P's site"}, "method": {"name": "r²SCAN supercell at one k-point, searched from several starting structures in PBEsol, corrected for its size, and set against HSE06's band edges", "program": "VASP 6.6.1, with our DFT code for the band edges and the permittivity, and pydefect 0.10.1 for the correction", "known_error": "Twenty donors' levels were 0.15 eV from measured ones on average, but the seven deeper than 0.1 eV were 0.4 off and the worst 1.4; formation energies were 0.5 eV off for Schottky and Frenkel pairs, nearly all in halides, and a like calculation of neutral oxygen vacancies was 0.8 eV off."}, "notes": ["Charges from +1 to −1 were calculated, in a supercell of 70 atoms whose images lie 10.7 Å apart. There, at one mean-value k-point, away from Γ, VASP relaxed twelve defect structures with PBEsol, and then, with r²SCAN, the best at each charge that the defect held. A relaxation stops, often at its first step in the second functional, once it is predicted to gain under 4 meV more in the first or 8 meV in the second, and that gain is counted. One that runs out of steps may have up to 50 meV left. The size correction (after Kumagai and Oba) uses a static permittivity of 15.9 to 19.5 by axis.", "Only the nearest neighbours are listed, so longer bonds may be left out."], "caution": "Some of these results are doubtful; see the notes after them.", "values": {"host_band_gap_eV": 1.12, "stable_charges": null, "transition_levels": [{"charges": "+1/0", "above_valence_band_eV": null, "below_conduction_band_eV": null}], "formation_energy_with_fermi_level_at_valence_band_top_eV": {"+1": 0.74, "0": null}, "formation_energy_with_fermi_level_in_mid_gap_eV": 1.3, "growth_for_these_energies": {"favours_the_defect": "most", "chemical_potentials_from_elements_at_0_K_eV": {"Se": -2.26, "P": -0.76}, "in_equilibrium_with": ["elemental In", "solid InP from the Materials Project", "solid CaSe from the Materials Project"]}}, "structure": {"cell": {"a": 4.048, "c": 17.479}, "sites": [["Ca", "2a", 0, 0, 0], ["In", "4f", "1/3", "2/3", 0.1701], ["P", "4f", "1/3", "2/3", 0.6027]], "relaxed_in": "r²SCAN", "starting_structure": "a measured one from the Crystallography Open Database"}, "ground_state": {"method": "r²SCAN", "program": "our DFT code", "energy_above_hull_meV_per_atom": 0, "magnetic_order": "none"}, "notes_on_the_results": {"notes": ["Aligned by the mean electrostatic potential, HSE06's valence-band top lies 0.17 eV below r²SCAN's, and its conduction-band bottom 0.10 eV above r²SCAN's, whose gap is 0.84 eV with the supercell's settings. Unless it is said below, a deep level stays put while those edges move, so its depth changes by that edge's shift.", "The level (+1/0) isn't settled: at a charge of 0, the search for a trapped electron found only one that has at most a quarter of its orbital on any one atom, and whose depth this method can't give. Whatever that state's energy, the charges +1 and −1 cross 1.02 eV above the valence-band top and 0.10 eV below the conduction-band bottom, so the donor level is at least that deep.", "At a charge of +1, it has 3 In at 2.79 Å and 3 Ca at 3.05 Å, where P had 3 In at 2.62 Å and 3 Ca at 2.95 Å. At a charge of −1, it has 2 In at 2.72 Å and 3 Ca at 2.96 Å, where P had 3 In at 2.62 Å and 3 Ca at 2.95 Å (of which 1 In is now 4.03 Å away), and one In atom has moved 1.5 Å away from the defect's site.", "These further numbers aren't settled. A state at a charge of 0 isn't counted, since a carrier might trap itself more deeply. If it is counted, then by r²SCAN's own states, at +1, 0 and −1, (+1/0) lies 0.02 eV inside the conduction band. At a charge of 0 the search for a trapped electron found one that is bound by 0.04 eV, but only 12% of it lies on its leading atom. The distortion that traps the electron costs 0.14 eV, so that its light would peak at 0.93 eV.", "Whether a charge more negative than 0 is stable isn't known, since that turns on an energy that this method can't give.", "These numbers aren't settled, and are only for information. The charges that came out stable are +1 and −1. With the Fermi level at the valence-band top, the formation energy came out at 1.84 eV or less at a charge of 0 and 2.77 eV at −1. A bound isn't a run's energy, but that of the next charge with a weakly bound carrier added. Counted from the valence-band top, the runs put the level (+1/−1) at 1.02 eV.", "The remaining notes are on the crystal's structure and ground state.", "At its size, the gap in r²SCAN is typically 20 to 40% too narrow, by our tests, and can be under half the real one."]}, "run_times": {"this_property": ["Our DFT code, r²SCAN single point (10 atoms, 72 k-points): 11 s on 4 vCPUs (Intel Xeon Platinum 8488C).", "Our DFT code, HSE06 single point with band energies (10 atoms, 98 k-points, bands at 3 k-points): 84 s on 16 vCPUs (AMD EPYC).", "Our DFT code, r²SCAN single point with band energies (10 atoms, 98 k-points, bands at 4 k-points): 9 s on 4 vCPUs (AMD EPYC).", "Our DFT code, r²SCAN DFPT Γ-point phonons, permittivity and Born charges with their ground state (10 atoms, 128 k-points, further k-points of its own for the field's response): 95 s on 16 vCPUs (Intel Xeon).", "pydefect, finite-size charge corrections, 18 runs: 2 to 3 s each on 4 vCPUs, summing to 41 s.", "Its runs, timed or not, include those on the perfect crystal, and any on an element, but not those behind its hull of competing phases."]}}